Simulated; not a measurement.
{"formula": "Sc2ZrCuO", "space_group": "P4/mmm", "property": "orbital make-up of the electronic states", "method": {"name": "r²SCAN, with Löwdin's projections of the states", "program": "our DFT code", "known_error": "In our tests on 61 crystals, our DFT code and VASP agreed within 0.05 eV on a centre and 1 point on a share nine times in ten, but another choice of orbitals often changes a share by 10 to 60% of itself, and typically moves a centre by 0.1 eV, or by 0.3 for an early metal's d and 0.7 for a metal's p."}, "notes": ["Our DFT code projects the states on free atoms' orbitals, made orthogonal by Löwdin's method, and our own script averages over energy, so counts and shares are approximate.", "A shell's centre is the mean energy of the middle 80% of its filled states, over all its element's atoms, and its marks are the means around their 10% and 90% points. Its count includes its share of the bonds, so a formally empty shell has one too.", "What a shell has below the lowest energy that is counted, as in the 2s bands of N, O and F, is left out, so its count can be short.", "Energies are from the Fermi level, and states are counted down to −12 eV. A shell may have gaps between its marks, so its centre is a mean and needn't be a level. Weight in a distant band can pull a mark far out, and the centre too.", "Densities of states are of both spins, and are converged to about 5%, except beside narrow peaks and in dips. Those at the Fermi level are averaged over about 0.1 eV, so beside a steep edge they take in its tail.", "The rest of the states lies in shells that aren't named, such as most elements' outer s, or in no orbital, as between the atoms. Most metals' empty p shells aren't projected on, so their neighbours' counts and shares take in part of that weight.", "The d shell of Sc is wide enough to take in part of the neighbours' states, so its weight in the filled states and at the Fermi level can be too high.", "The remaining notes are on the crystal's structure and ground state.", "r²SCAN binds monovalent Cu in oxides too weakly against divalent Cu and the metal, by about 0.1 eV for each Cu atom in our test against measurement. So it makes Cu₂O unstable against CuO and Cu, though the real one is stable."], "structure": {"cell": {"a": 4.298, "c": 4.412}, "sites": [["Sc", "2e", 0, 0.5, 0.5], ["Zr", "1a", 0, 0, 0], ["Cu", "1c", 0.5, 0.5, 0], ["O", "1b", 0, 0, 0.5]], "relaxed_in": "r²SCAN", "starting_structure": "a calculated one from the Alexandria database"}, "values": {"filled_shells": {"Sc 3d": {"electrons_per_atom": 1.9, "centre_eV": -1.72, "lower_mark_eV": -6.5, "upper_mark_eV": -0.3}, "Zr 4d": {"electrons_per_atom": 3.1, "centre_eV": -1.66, "lower_mark_eV": -6.2, "upper_mark_eV": -0.3}, "Cu 3d": {"electrons_per_atom": 9.6, "centre_eV": -2.84, "lower_mark_eV": -3.0, "upper_mark_eV": -2.4}, "O 2p": {"electrons_per_atom": 4.9, "centre_eV": -7.36, "lower_mark_eV": -8.2, "upper_mark_eV": -6.6}}, "states_at_the_fermi_level_per_eV_per_atom": 0.46, "mean_states_per_eV_per_atom_in_ranges_from_the_fermi_level": {"−1.5 to 0 eV": 0.75, "−0.3 to 0 eV": 0.54, "0 to 0.3 eV": 0.45, "0 to 1.5 eV": 0.78}, "shares_at_the_fermi_level_percent": {"Sc 3d": 49, "Zr 4d": 31, "Cu 3d": 7, "O 2p": 1, "the rest": 12}, "states_at_the_fermi_level_per_eV_per_atom_of_its_element": {"Sc 3d": 0.56, "Zr 4d": 0.72, "Cu 3d": 0.17, "O 2p": 0.022}}, "ground_state": {"method": "r²SCAN", "program": "our DFT code", "energy_above_hull_meV_per_atom": 135, "magnetic_order": "none"}, "notes_on_the_results": {"notes": ["Within 1.5 eV of the Fermi level the density of states, per eV and atom and averaged over about 0.1 eV, is highest (1.27) at +1.30 eV. Within 1.5 eV of the Fermi level it is lowest (0.39) at −1.45 eV."]}, "run_times": {"this_property": ["Our DFT code, r²SCAN single point with density of states (5 atoms, 8×8×8 k-mesh, 15×15×15 k-mesh for the density of states): 43 s on 4 vCPUs (Intel Xeon)."]}}